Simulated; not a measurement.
{"formula": "La0.125Y0.875VO4", "space_group": "I4_1/amd", "property": "random alloy", "of": {"alloy": "La1-xYxVO4", "x": 0.875}, "method": {"name": "r²SCAN on a special quasirandom cell of 96 atoms, at 0 K and without the entropy of mixing; the gap is HSE06's without spin–orbit coupling, self-consistent on one k-point, plus what a dense mesh adds in the end members, and with degenerate band edges averaged", "program": "The DFT code, and icet 4.0 for the arrangement"}, "notes": ["A point with no name holds a band edge of an end member, and in the alloy may lie on a valley's slope.", "In our tests two codes' mixing energies differed by up to 1.3 meV per atom, which here would be 0.07 eV in the interaction parameter.", "The cell holds only 2 La atoms, so it is a rough stand-in for a random alloy, above all for the bowing.", "The distances are means over each shared site's 8 nearest atoms.", "Our list of phases has no other structure of this formula, so none was compared.", "Coordinates of k are in the reciprocal axes of the conventional cell."], "caution": "Some of these results are doubtful; see the notes after them.", "structure": {"origin_choice": 2, "cell": {"a": 7.172, "c": 6.318}, "sites": [[{"La": 0.125, "Y": 0.875}, "4a", 0, 0.75, 0.125], ["V", "4b", 0, 0.25, 0.375], ["O", "16h", 0, 0.0669, 0.2024]], "relaxed_in": "r²SCAN", "starting_structure": "one between the relaxed LaVO4 and YVO4, both begun in the structure of LaVO4, which is a calculated one from the Materials Project"}, "values": {"band_gap_eV": 4.5, "band_gap_with_spin_orbit_eV": 4.5, "gap_type": null, "valence_top_at": "Γ", "conduction_bottom_at": "Γ", "gaps_to_the_conduction_edge_at_other_points_eV": {"near k = (0, 0, 0.19)": 4.64}, "bowing_at_this_x_eV": 0.1, "end_members_gaps_in_this_structure_eV": {"LaVO4": 4.58, "YVO4": 4.49}, "mixing_energy_meV_per_atom": 4.6, "interaction_parameter_eV_per_shared_site": 0.254, "formation_energy_eV_per_atom": -3.288, "density_g_per_cm3": 4.29, "volume_Å3_per_atom": 13.54, "volume_above_vegards_law_percent": 0.0, "mean_nearest_neighbour_distances_Å": {"La–O": 2.47, "Y–O": 2.38}}, "ground_state": {"method": "r²SCAN", "program": "dft", "energy_above_hull_meV_per_atom": 5}, "notes_on_the_results": {"notes": ["The direct and indirect gaps are too close to tell which is the smaller.", "The structure is the supercell's average, in LaVO4's symmetry, and the atoms lie up to 0.11 Å from its sites. A learned potential took the relaxation's first steps, and DFT finished it.", "The formation energy is relative to double hcp La, hcp Y (ferromagnetic in r²SCAN, unlike the real metal; the moments lower it by about 40 meV per atom), bcc V and O₂ molecules.", "The LaVO₄ on the hull lies 10 meV per atom below a measured form, which is in space group P2_1/c (COD 2300278)."], "on_the_method": {"known_error": "In our tests on 35 oxides of early transition metals to which it gave over 4 eV, HSE06's gap was always wider than the measured one, mostly an edge of absorption, by 1.0 eV on average."}}, "run_times": {"this_property": ["r²SCAN single point, 6 runs (12 atoms): from 4 s (6×6×6 k-mesh) to 9 s (4×4×4 k-mesh) on 4 vCPUs (AMD EPYC), summing to 41 s.", "r²SCAN relaxation, 2 runs (12 atoms, 6 steps): 5 s (45 k-points) and 12 s (4×4×4 k-mesh) on 4 vCPUs (AMD EPYC).", "r²SCAN relaxation (96 atoms, 2×2×2 k-mesh, 4 steps): 64 s on 16 vCPUs (AMD EPYC).", "r²SCAN single point with band energies, 7 runs (12 atoms): from 5 s (45 k-points, bands at 22 k-points) to 10 s (4×4×4 k-mesh, bands at 60 k-points) on 4 vCPUs (AMD EPYC), summing to 48 s.", "r²SCAN single point with band energies (96 atoms, 1 k-point, bands at 6 k-points): 29 s on 16 vCPUs (AMD EPYC).", "The learned potential PET-OMat, first guess at the structure, which DFT may not use (12 atoms): 12 s on 4 vCPUs (AMD EPYC).", "The learned potential PET-MAD, relaxations of the shaken end members, with the choice of their supercell (96 atoms): 53 s on 4 vCPUs (Intel Xeon).", "HSE06 single point with band energies, 4 runs (12 atoms, bands at 3 k-points): from 13 s (32 k-points) to 24 s (2×2×2 k-mesh) on 16 vCPUs (AMD EPYC), summing to 76 s.", "icet and the learned potential PET-MAD, search for a special quasirandom structure, and its relaxation to start DFT from (96 atoms): 41 s on 4 vCPUs (Intel Xeon).", "r²SCAN+SOC single point with band energies, 2 runs (12 atoms, 2×2×2 k-mesh, bands at 3 k-points): 8 to 10 s each on 4 vCPUs (AMD EPYC).", "HSE06 single point with unfolded bands (96 atoms, 1 k-point, bands at 3 k-points): 18 min on 16 vCPUs (AMD EPYC).", "Together these used 5.8 vCPU-hours.", "Its runs, timed or not, include those on its pure end members."]}}